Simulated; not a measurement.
{"formula": "Ba5RhBi2", "space_group": "Pbam", "property": "relaxed structure and formation energy", "method": {"name": "r²SCAN+rVV10", "program": "our DFT code"}, "notes": ["A learned potential took the relaxation's first steps, and DFT finished it. No distortion of lower symmetry was looked for, except any that an order of spins or orbitals brings, so the crystal may be unstable against one.", "The values with spin–orbit coupling rest on a further run, with no atom moved. All the others leave it out. In our tests on six compounds, our DFT code and VASP differed by 0.01 eV per atom on average in the coupling's effect on the formation energy.", "The hull is built from a list of measured and predicted phases of these elements, in the same method. Most of those were relaxed by a learned potential and then loosely by DFT, which in a few left the potential's cell as it was.", "In our tests the cohesive energies of 22 transition metals missed by 0.4 eV per atom on average, and a compound carries its elements' errors in proportion.", "Without spin–orbit coupling, which lowers free atoms of Tl, Pb, Bi and Po, the cohesive energy is too high.", "The states at the Fermi level are averaged over about 0.1 eV.", "A label such as Ba1 counts that element's sites, in the structure's order.", "The formation energy is relative to bcc Ba, fcc Rh and rhombohedral Bi.", "Our list of phases has no other structure of this formula, so none was compared."], "values": {"formation_energy_eV_per_atom": -0.867, "energy_above_hull_meV_per_atom": 0, "cohesive_energy_eV_per_atom": 3.62, "band_gap_eV": 0.0, "states_at_fermi_level_per_eV_per_atom": 0.2, "unenhanced_sommerfeld_coefficient_mJ_per_K2_per_mol_of_atoms": 0.48, "density_g_per_cm3": 6.33, "volume_Å3_per_atom": 39.59, "magnetic_order": "none", "formation_energy_with_spin_orbit_eV_per_atom": -0.855, "band_gap_with_spin_orbit_eV": 0.0, "states_at_fermi_level_with_spin_orbit_per_eV_per_atom": 0.21, "dimensions_of_bonding": 3, "is_polar": false, "nearest_neighbours_Å": {"Ba–Rh": 2.95, "Ba–Bi": 3.54}, "neighbours": {"Ba1": "4 Bi at 3.54 Å and 8 Ba (4 at 3.94, 2 at 4.24 and 2 at 4.37 Å)", "Ba2": "1 Rh at 2.95 Å, 4 Bi (2 at 3.67 and 2 at 3.68 Å) and 8 Ba at 4.20 to 4.52 Å", "Ba3": "2 Rh at 3.21 Å (106° apart), 3 Bi (1 at 3.68, 1 at 3.75 and 1 at 3.98 Å) and 3 Ba (1 at 3.87 and 2 at 3.94 Å)", "Rh": "6 Ba (2 at 2.95 and 4 at 3.21 Å) [octahedron, angles 74 to 106°]", "Bi": "9 Ba at 3.54 to 3.98 Å"}, "lowest_mixture_of_other_formulas": [{"formula": "Ba5Bi3", "space_group": "P6_3/mcm", "share_of_atoms": 0.667, "formation_energy_eV_per_atom": -1.155, "structure_is_from": "the Materials Project"}, {"formula": "Ba3Rh", "space_group": "C2/m", "share_of_atoms": 0.214, "formation_energy_eV_per_atom": -0.191, "structure_is_by_analogy": true}, {"formula": "Ba2Rh3", "space_group": "Cmce", "share_of_atoms": 0.119, "formation_energy_eV_per_atom": -0.186, "structure_is_from": "OQMD"}], "energy_above_that_mixture_meV_per_atom": -34}, "structure": {"cell": {"a": 8.962, "b": 13.788, "c": 5.127}, "sites": [["Ba", "2a", 0, 0, 0], ["Ba", "4g", 0.1349, 0.3047, 0], ["Ba", "4h", 0.185, 0.5725, 0.5], ["Rh", "2c", 0, 0.5, 0], ["Bi", "4h", 0.0748, 0.8295, 0.5]], "relaxed_in": "r²SCAN+rVV10", "before_relaxation": {"source": "a guess, made by putting other elements into another crystal's structure, and relaxing or resizing it with learned potentials", "space_group": "Pbam", "cell": {"a": 9.09, "b": 13.799, "c": 5.112}, "sites": [["Ba", "2a", 0, 0, 0], ["Ba", "4g", 0.1453, 0.3047, 0], ["Ba", "4h", 0.1801, 0.5707, 0.5], ["Rh", "2c", 0, 0.5, 0], ["Bi", "4h", 0.0658, 0.8282, 0.5]]}}, "notes_on_the_results": {"notes": ["The relaxed crystal is itself among the listed phases, one built by analogy with a form of La₅RhBi₂.", "No moments survive from a start with parallel spins.", "Its electrons could fill whole bands, but these overlap the next by at least 1.36 eV."], "on_the_method": {"known_error": "On compounds with a large volume per atom in our tests, it missed measured formation enthalpies by 0.06 eV per atom and volumes by 1.7% on average. Its competing phases and elements may have used any of our builds. Put on one zero, their energies agreed within 0.13 meV per atom in nine of ten, but about one magnetic run in fifty ended in another state."}}, "run_times": {"relaxation_and_ground_state": ["The learned potential PET-MAD, first guess at the structure, which DFT may not use (16 atoms): 16 s on 4 vCPUs (AMD EPYC).", "Our DFT code, r²SCAN+rVV10 single point (16 atoms, 16 k-points, spin-polarised): 30 s on 4 vCPUs (AMD EPYC).", "Our DFT code, r²SCAN+rVV10 single point, 2 runs (16 atoms, 60 k-points, light settings): 7 s and 15 s (spin-polarised) on 16 vCPUs (AMD EPYC).", "Our DFT code, r²SCAN+rVV10 relaxation, 2 runs (16 atoms): 23 s (144 k-points, 2 steps) and 24 s (60 k-points, 6 steps) on 16 vCPUs (AMD EPYC).", "Our DFT code, r²SCAN+rVV10 single point with band energies (16 atoms, 72 k-points, bands at 88 k-points): 30 s on 16 vCPUs (AMD EPYC).", "Our DFT code, r²SCAN+rVV10 single point with density of states (16 atoms, 54 k-points, 432-point k-mesh for the density of states): 29 s on 16 vCPUs (AMD EPYC).", "Our DFT code, r²SCAN+rVV10+SOC single point with density of states (16 atoms, 54 k-points, 432-point k-mesh for the density of states): 64 s on 16 vCPUs (AMD EPYC).", "Together these used 54 vCPU-minutes."]}}